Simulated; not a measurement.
{"material": "an amorphous solid of 9.2% Na₂O, 10.9% K₂O, 12.3% BaO, 8.1% Al₂O₃, 2.4% SiO₂, 57.2% P₂O₅ by moles", "nominal_atomic_percent": {"Al": 3.03, "Ba": 2.31, "K": 4.09, "Na": 3.45, "O": 65.2, "P": 21.47, "Si": 0.44}, "how_its_cells_were_made": "The learned potential PET-MAD-S 1.6 cooled 6 melts of about 100 atoms (starting temperature 2600 to 3500 K) at 57 to 76 K/ps, with its pressure corrected to DFT's, to 45% of their starting temperature, and then to 300 K in a few ps. VASP, in r²SCAN+rVV10 without spin, then relaxed each glass's atoms and volume at 0 K. Springs kept the hot anions from pairing. So fast a quench leaves more disorder than a real glass has, and the composition may really crystallise or unmix.", "cell": "Number 5 of 6. One cell's values scatter about the glass's.", "atoms_in_the_cell": {"Al": 3, "Ba": 3, "K": 4, "Na": 3, "O": 66, "P": 22}, "structure": {"method": "A learned potential's quench, last relaxed in r²SCAN+rVV10 by our DFT code.", "cubic_cell_side_angstrom": 11.147, "positions_angstrom": {"Al": [[1.15, 4.03, 1.36], [10.48, 9.56, 1.36], [3.55, 5.56, 2.14]], "Ba": [[7.51, 8.01, 10.51], [4.68, 2.45, 0.2], [6.21, 2.19, 4.69]], "K": [[1.1, 9.67, 5.92], [7.5, 5.05, 7.76], [3.04, 11.06, 2.95], [3.95, 6.51, 6.24]], "Na": [[2.13, 0.52, 8.99], [10.43, 1.71, 3.61], [10.39, 3.18, 6.72]], "O": [[3.06, 9.75, 9.6], [2.26, 6.68, 1.58], [0.35, 8.21, 1.67], [10.2, 5.46, 6.87], [6.93, 0.4, 8.25], [8.25, 8.86, 4.79], [2.89, 5.41, 3.93], [9.41, 11.09, 4.6], [9.98, 3.52, 9.72], [4.49, 3.84, 6.81], [2.05, 0.93, 0.16], [2.86, 4.04, 1.63], [3.26, 5.61, 9.52], [6.03, 7.8, 4.46], [0.64, 4.67, 3.0], [4.6, 0.12, 5.13], [5.42, 0.55, 2.11], [1.64, 7.73, 10.23], [7.22, 10.64, 3.42], [4.61, 5.48, 0.52], [7.1, 7.44, 2.13], [8.61, 4.64, 2.72], [6.44, 3.61, 1.89], [9.99, 9.37, 10.86], [2.59, 9.07, 0.89], [8.81, 5.62, 10.43], [5.69, 6.15, 9.46], [4.11, 7.69, 10.64], [3.81, 9.05, 6.15], [6.3, 9.71, 6.05], [10.5, 7.86, 5.92], [1.74, 7.54, 7.68], [9.73, 3.54, 4.7], [2.19, 4.14, 7.91], [0.79, 5.72, 9.19], [8.87, 9.45, 8.66], [8.3, 2.11, 2.69], [5.13, 0.31, 10.03], [8.94, 1.31, 9.24], [1.35, 1.21, 4.68], [7.98, 2.39, 7.16], [10.64, 7.77, 9.03], [5.99, 9.3, 8.95], [4.7, 6.8, 2.75], [7.22, 7.39, 6.62], [0.23, 10.2, 8.89], [1.51, 3.68, 5.16], [0.58, 2.35, 1.66], [0.15, 1.92, 8.41], [9.29, 9.47, 2.63], [5.34, 9.22, 2.52], [8.63, 3.44, 0.59], [2.66, 2.08, 6.59], [6.82, 2.7, 9.43], [3.55, 2.49, 4.2], [10.81, 4.75, 0.6], [0.2, 11.08, 1.59], [7.11, 10.15, 0.9], [3.69, 2.38, 8.83], [10.7, 1.32, 10.83], [9.48, 6.05, 4.51], [1.71, 3.77, 10.45], [7.42, 4.59, 4.94], [2.22, 8.6, 3.34], [0.8, 6.02, 5.11], [4.69, 10.95, 7.58]], "P": [[7.9, 3.38, 2.02], [10.3, 1.99, 9.48], [10.2, 9.4, 9.3], [1.83, 8.07, 2.02], [4.73, 10.21, 6.17], [8.65, 10.08, 3.85], [4.52, 6.17, 10.35], [5.86, 7.73, 2.86], [1.98, 4.71, 9.35], [2.33, 2.28, 5.02], [3.45, 3.08, 7.55], [6.98, 8.38, 5.58], [10.46, 6.4, 5.75], [2.87, 8.67, 10.55], [7.56, 1.83, 8.49], [5.66, 10.74, 8.87], [6.29, 10.49, 2.08], [8.78, 4.62, 4.33], [9.55, 4.47, 10.97], [0.94, 7.28, 8.87], [0.72, 1.12, 0.77], [1.48, 4.95, 4.21]]}}, "density": {"method": "The volume that VASP's r²SCAN+rVV10 gave after the learned potential's quench.", "known_error": "It was 4% from the measured density (root mean square) in 45 oxide glasses and dense films.", "g_per_cm3": 2.94}, "thermal_conductivity": {"method": "Calculated by the harmonic theory of Allen and Feldman, in r²SCAN+rVV10 without spin, by our plane-wave PAW DFT code. That relaxed the cell's atoms again at its volume, to 0.003 eV/Å, and found its force constants by perturbation theory, at 500 eV and Γ. They were interpolated to 4×4×4 wavevectors, with the long-ranged forces of the Born charges. A mode's diffusivity sums its couplings to the others by the heat flux, and we gave that sum's delta function a Gaussian's standard deviation of 1.4 meV, which is four spacings of the lower half of the modes. The modes have Bose–Einstein statistics, and the structure is frozen at every temperature. Anharmonicity, the long free paths of sound waves, any electrons' heat and a film's interfaces are left out.", "known_error": "It usually reads low, and it failed its check on films. For about 55 bulk oxide glasses at room temperature, it gave a median 0.8 of the measured value, and 0.65 to 1.1 for eight in ten. About a quarter of those were measured as diffusivities, which we multiplied by our own heat capacities. For 19 oxide and nitride films the median was 0.8 too, but that range was 0.5 to 1.6, and it predicted the changes between one laboratory's films no better than assuming none. In–Zn and In–Ga–Zn oxides read 0.45 to 0.75, and no oxide of Hf or Zr could be checked. Other temperatures are nearly unchecked, and the cold values can be much lower still, as Si₃N₄'s was at 100 K.", "at_300_k_w_per_m_k": 0.458, "along_x_y_and_z_at_300_k_w_per_m_k": [0.431, 0.465, 0.477], "by_temperature_w_per_m_k": {"100 K": 0.277, "150 K": 0.345, "200 K": 0.394, "250 K": 0.43, "300 K": 0.458, "400 K": 0.499, "500 K": 0.526, "600 K": 0.545}}, "dielectric_response": {"method": "Perturbation theory in r²SCAN+rVV10 by our DFT code, on a shifted 2×2×2 mesh, with the ions' part from the harmonic modes at Γ. One soft mode can dominate that part in a cell.", "known_error": "These weren't themselves checked against measurements. In 356 oxide cells both constants were a median 2% above those of a method in VASP, whose static constant erred by about 25% against measured oxides. That one was 1.6 to 1.8 times too high for five of nine films with much La or Zr, and only 0.4 to 0.6 of the four highest measured constants, those of Nb₂O₅, SrTa₂O₆, LaLuO₃ and a bismuth borate.", "electronic_dielectric_constant": 2.41, "static_dielectric_constant": 6.96, "mean_born_charges_e": {"Al": 2.95, "Ba": 2.7, "K": 1.25, "Na": 1.13, "O": -1.52, "P": 3.4}}, "run_times": ["r²SCAN+rVV10 relaxation, perturbation theory with a field and Allen–Feldman sums in our DFT code (101 atoms): 516 s on 16 vCPUs (AMD EPYC)."]}